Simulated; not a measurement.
{"material": "amorphous Ti₀.₆Ba₀.₄O₁.₆ on GaN", "family": "amorphous insulators on GaN and silicon carbide", "design": {"channel": "GaN", "host": "Ti", "guest": "Ba", "share": 0.4, "nitrogen": 0}, "what": "one periodic stack of amorphous Ti₀.₆Ba₀.₄O₁.₆ and GaN(0001), with two interfaces", "formula": "Ba16Ga120Ti24H18N120O73", "method": "Quenched from the melt with the learned potential PET-MAD, and partly relaxed in r²SCAN with the channel's inner planes held. The barriers use this stack's line-up, HSE06 edges for the channel, and dielectric-dependent PBE0 edges for the vibrating glass. The channel is two mirrored halves, whose backs are capped with hydrogen and face each other across a gap.", "check_against_measurements": {"summary": "Barriers for holes were compared with 18 photoemission values from three groups, mostly of simple oxides on GaN. A change of insulator within one group's values was 0.63 eV off, against 1.03 eV for predicting no change, but among the metal oxides alone it was hardly better than predicting no change. Barriers for electrons failed the same check (1.6 eV off, no better than no change), and oxynitrides, the interface's own dipole and the other properties are unchecked.", "properties": {"barrier for holes": {"bar": "missed, with an error in a change of 0.63 eV, where 0.5 was allowed and predicting no change gives 1.03", "least_change_taken_as_resolved": "0.65 eV"}}, "failed": {"barrier for electrons": "an error in a change of 1.63 eV, against a bar of 0.50 and 1.60 for predicting no change"}}, "known_limit": "Against 12 measured cases on GaN and SiC, ten of this method's conduction edges were within about 0.8 eV, as often high as low. MgO's was about 3 eV too low, and that of an oxide of Al and Ti 1.5 eV too high. So a change in the barrier for electrons between insulators was no better than predicting none.", "caveats": ["By our own rule, a cell is partly crystallised if its cations' strongest Bragg peak is over half a perfect crystal's. Glassy ones have 0.15 to 0.4 of it, and some lie between.", "The hybrid's gaps of these glasses can miss those of real films by about 2 eV either way. Silica's is 9.9 eV against a measured 8.9 (Afanas'ev and Stesmans, 2000), and MgO's barriers on GaN are 2.3 eV for holes and 0.1 for electrons, against a measured 1.2 and 2.8 (Supardan and colleagues, 2019)."], "against_photoemission": "This very pair wasn't compared. In the check's TiO₂ on GaN, the insulator's conduction edge over the channel's valence edge is 0.53 eV above one group's measured value, and the barrier for holes is 0.34 eV above one group's measured value. This design may miss by another amount.", "quench_ps": 13.8, "partly_crystallised": false, "strongest_bragg_peak_of_the_cations": 0.275, "barriers_ev": {"electrons": 1.841, "holes": 0.713}, "r2scan_gap_at_one_k_point_ev": 2.239, "largest_force_left_ev_angstrom": 0.102, "structure_from_learned_potential": {"lattice_angstrom": [[9.567, 5.524, 0.0], [-9.567, 5.524, 0.0], [0.0, 0.0, 47.566]], "sites_fractional": [["Ga", 0.9963, 0.4997, 0.5884], ["Ga", 0.166, 0.834, 0.5913], ["Ga", 0.0035, 0.0008, 0.5914], ["Ga", 0.1646, 0.3331, 0.5876], ["Ga", 0.3296, 0.6647, 0.5889], ["Ga", 0.3362, 0.1666, 0.5903], ["Ga", 0.4953, 0.5004, 0.59], ["Ga", 0.6631, 0.8278, 0.5893], ["Ga", 0.5002, 0.9995, 0.5905], ["Ga", 0.663, 0.3296, 0.588], ["Ga", 0.8299, 0.6665, 0.5889], ["Ga", 0.8355, 0.1666, 0.5889], ["N", 0.1638, 0.6679, 0.5765], ["N", 0.3345, 0.999, 0.5768], ["N", 0.1691, 0.1657, 0.5766], ["N", 0.3301, 0.4991, 0.5752], ["N", 0.4989, 0.8333, 0.5764], ["N", 0.4978, 0.3344, 0.5767], ["N", 0.663, 0.6645, 0.5759], ["N", 0.8346, 0.9961, 0.577], ["N", 0.6665, 0.1649, 0.576], ["N", 0.8279, 0.4982, 0.5755], ["N", 0.999, 0.8326, 0.577], ["N", 0.9966, 0.3337, 0.5753], ["Ga", 0.1665, 0.6674, 0.5354], ["Ga", 0.3336, 0.9996, 0.5357], ["Ga", 0.167, 0.1659, 0.5354], ["Ga", 0.3332, 0.5001, 0.5348], ["Ga", 0.5, 0.8337, 0.5353], ["Ga", 0.4992, 0.3336, 0.5353], ["Ga", 0.6661, 0.6663, 0.5351], ["Ga", 0.834, 0.9991, 0.5356], ["Ga", 0.6665, 0.166, 0.5351], ["Ga", 0.8326, 0.4999, 0.5348], ["Ga", 0.0003, 0.8335, 0.5357], ["Ga", 0.9993, 0.3335, 0.5347], ["N", 0.0, 0.5, 0.5218], ["N", 0.1667, 0.8333, 0.5218], ["N", 0.0, 0.0, 0.5218], ["N", 0.1667, 0.3333, 0.5218], ["N", 0.3333, 0.6667, 0.5218], ["N", 0.3333, 0.1667, 0.5218], ["N", 0.5, 0.5, 0.5218], ["N", 0.6667, 0.8333, 0.5218], ["N", 0.5, 0.0, 0.5218], ["N", 0.6667, 0.3333, 0.5218], ["N", 0.8333, 0.6667, 0.5218], ["N", 0.8333, 0.1667, 0.5218], ["Ga", 0.0, 0.5, 0.4807], ["Ga", 0.1667, 0.8333, 0.4807], ["Ga", 0.0, 0.0, 0.4807], ["Ga", 0.1667, 0.3333, 0.4807], ["Ga", 0.3333, 0.6667, 0.4807], ["Ga", 0.3333, 0.1667, 0.4807], ["Ga", 0.5, 0.5, 0.4807], ["Ga", 0.6667, 0.8333, 0.4807], ["Ga", 0.5, 0.0, 0.4807], ["Ga", 0.6667, 0.3333, 0.4807], ["Ga", 0.8333, 0.6667, 0.4807], ["Ga", 0.8333, 0.1667, 0.4807], ["N", 0.1667, 0.6667, 0.4672], ["N", 0.3333, 1.0, 0.4672], ["N", 0.1667, 0.1667, 0.4672], ["N", 0.3333, 0.5, 0.4672], ["N", 0.5, 0.8333, 0.4672], ["N", 0.5, 0.3333, 0.4672], ["N", 0.6667, 0.6667, 0.4672], ["N", 0.8333, 1.0, 0.4672], ["N", 0.6667, 0.1667, 0.4672], ["N", 0.8333, 0.5, 0.4672], ["N", 0.0, 0.8333, 0.4672], ["N", 1.0, 0.3333, 0.4672], ["Ga", 0.1667, 0.6667, 0.4261], ["Ga", 0.3333, 1.0, 0.4261], ["Ga", 0.1667, 0.1667, 0.4261], ["Ga", 0.3333, 0.5, 0.4261], ["Ga", 0.5, 0.8333, 0.4261], ["Ga", 0.5, 0.3333, 0.4261], ["Ga", 0.6667, 0.6667, 0.4261], ["Ga", 0.8333, 1.0, 0.4261], ["Ga", 0.6667, 0.1667, 0.4261], ["Ga", 0.8333, 0.5, 0.4261], ["Ga", 0.0, 0.8333, 0.4261], ["Ga", 1.0, 0.3333, 0.4261], ["N", 0.0, 0.5, 0.4126], ["N", 0.1667, 0.8333, 0.4126], ["N", 0.0, 0.0, 0.4126], ["N", 0.1667, 0.3333, 0.4126], ["N", 0.3333, 0.6667, 0.4126], ["N", 0.3333, 0.1667, 0.4126], ["N", 0.5, 0.5, 0.4126], ["N", 0.6667, 0.8333, 0.4126], ["N", 0.5, 0.0, 0.4126], ["N", 0.6667, 0.3333, 0.4126], ["N", 0.8333, 0.6667, 0.4126], ["N", 0.8333, 0.1667, 0.4126], ["Ga", 0.0, 0.5, 0.3715], ["Ga", 0.1667, 0.8333, 0.3715], ["Ga", 0.0, 0.0, 0.3715], ["Ga", 0.1667, 0.3333, 0.3715], ["Ga", 0.3333, 0.6667, 0.3715], ["Ga", 0.3333, 0.1667, 0.3715], ["Ga", 0.5, 0.5, 0.3715], ["Ga", 0.6667, 0.8333, 0.3715], ["Ga", 0.5, 0.0, 0.3715], ["Ga", 0.6667, 0.3333, 0.3715], ["Ga", 0.8333, 0.6667, 0.3715], ["Ga", 0.8333, 0.1667, 0.3715], ["N", 0.1667, 0.6667, 0.358], ["N", 0.3333, 1.0, 0.358], ["N", 0.1667, 0.1667, 0.358], ["N", 0.3333, 0.5, 0.358], ["N", 0.5, 0.8333, 0.358], ["N", 0.5, 0.3333, 0.358], ["N", 0.6667, 0.6667, 0.358], ["N", 0.8333, 1.0, 0.358], ["N", 0.6667, 0.1667, 0.358], ["N", 0.8333, 0.5, 0.358], ["N", 0.0, 0.8333, 0.358], ["N", 1.0, 0.3333, 0.358], ["H", 0.3333, 1.0, 0.3366], ["H", 0.1667, 0.1667, 0.3366], ["H", 0.3333, 0.5, 0.3366], ["H", 0.5, 0.8333, 0.3366], ["H", 0.6667, 0.6667, 0.3366], ["H", 0.6667, 0.1667, 0.3366], ["H", 0.8333, 0.5, 0.3366], ["H", 0.0, 0.8333, 0.3366], ["H", 1.0, 0.3333, 0.3366], ["Ga", 0.0014, 0.5026, 0.9972], ["Ga", 0.1619, 0.8297, 0.9983], ["Ga", 0.998, 0.9945, 0.9994], ["Ga", 0.1652, 0.3327, 0.0099], ["Ga", 0.3267, 0.6678, 0.9972], ["Ga", 0.3334, 0.1695, 0.9997], ["Ga", 0.5006, 0.5015, 0.0019], ["Ga", 0.6741, 0.8394, 0.9991], ["Ga", 0.5017, 0.9997, 0.006], ["Ga", 0.6667, 0.3363, 0.9999], ["Ga", 0.8305, 0.6621, 0.0015], ["Ga", 0.8443, 0.1648, 0.9976], ["N", 0.1655, 0.6678, 0.0133], ["N", 0.3328, 0.0005, 0.0121], ["N", 0.1653, 0.1636, 0.0137], ["N", 0.332, 0.5041, 0.0137], ["N", 0.4992, 0.8304, 0.0125], ["N", 0.4986, 0.3319, 0.0147], ["N", 0.6662, 0.6696, 0.0138], ["N", 0.8377, 0.0014, 0.0145], ["N", 0.6729, 0.1673, 0.0112], ["N", 0.8339, 0.4964, 0.0138], ["N", 0.9994, 0.8308, 0.0142], ["N", 0.9987, 0.3351, 0.0141], ["Ga", 0.1661, 0.6665, 0.0538], ["Ga", 0.3312, 0.9992, 0.0547], ["Ga", 0.1659, 0.1634, 0.0555], ["Ga", 0.3355, 0.5034, 0.0555], ["Ga", 0.5, 0.8309, 0.0546], ["Ga", 0.5002, 0.3331, 0.055], ["Ga", 0.6677, 0.668, 0.0547], ["Ga", 0.8342, 0.0003, 0.0546], ["Ga", 0.6696, 0.1686, 0.0544], ["Ga", 0.8343, 0.4999, 0.0544], ["Ga", 0.0, 0.8328, 0.0546], ["Ga", 0.9968, 0.334, 0.0553], ["N", 0.0, 0.5, 0.0681], ["N", 0.1667, 0.8333, 0.0681], ["N", 0.0, 0.0, 0.0681], ["N", 0.1667, 0.3333, 0.0681], ["N", 0.3333, 0.6667, 0.0681], ["N", 0.3333, 0.1667, 0.0681], ["N", 0.5, 0.5, 0.0681], ["N", 0.6667, 0.8333, 0.0681], ["N", 0.5, 0.0, 0.0681], ["N", 0.6667, 0.3333, 0.0681], ["N", 0.8333, 0.6667, 0.0681], ["N", 0.8333, 0.1667, 0.0681], ["Ga", 0.0, 0.5, 0.1092], ["Ga", 0.1667, 0.8333, 0.1092], ["Ga", 0.0, 0.0, 0.1092], ["Ga", 0.1667, 0.3333, 0.1092], ["Ga", 0.3333, 0.6667, 0.1092], ["Ga", 0.3333, 0.1667, 0.1092], ["Ga", 0.5, 0.5, 0.1092], ["Ga", 0.6667, 0.8333, 0.1092], ["Ga", 0.5, 0.0, 0.1092], ["Ga", 0.6667, 0.3333, 0.1092], ["Ga", 0.8333, 0.6667, 0.1092], ["Ga", 0.8333, 0.1667, 0.1092], ["N", 0.1667, 0.6667, 0.1227], ["N", 0.3333, 1.0, 0.1227], ["N", 0.1667, 0.1667, 0.1227], ["N", 0.3333, 0.5, 0.1227], ["N", 0.5, 0.8333, 0.1227], ["N", 0.5, 0.3333, 0.1227], ["N", 0.6667, 0.6667, 0.1227], ["N", 0.8333, 1.0, 0.1227], ["N", 0.6667, 0.1667, 0.1227], ["N", 0.8333, 0.5, 0.1227], ["N", 0.0, 0.8333, 0.1227], ["N", 1.0, 0.3333, 0.1227], ["Ga", 0.1667, 0.6667, 0.1638], ["Ga", 0.3333, 1.0, 0.1638], ["Ga", 0.1667, 0.1667, 0.1638], ["Ga", 0.3333, 0.5, 0.1638], ["Ga", 0.5, 0.8333, 0.1638], ["Ga", 0.5, 0.3333, 0.1638], ["Ga", 0.6667, 0.6667, 0.1638], ["Ga", 0.8333, 1.0, 0.1638], ["Ga", 0.6667, 0.1667, 0.1638], ["Ga", 0.8333, 0.5, 0.1638], ["Ga", 0.0, 0.8333, 0.1638], ["Ga", 1.0, 0.3333, 0.1638], ["N", 0.0, 0.5, 0.1773], ["N", 0.1667, 0.8333, 0.1773], ["N", 0.0, 0.0, 0.1773], ["N", 0.1667, 0.3333, 0.1773], ["N", 0.3333, 0.6667, 0.1773], ["N", 0.3333, 0.1667, 0.1773], ["N", 0.5, 0.5, 0.1773], ["N", 0.6667, 0.8333, 0.1773], ["N", 0.5, 0.0, 0.1773], ["N", 0.6667, 0.3333, 0.1773], ["N", 0.8333, 0.6667, 0.1773], ["N", 0.8333, 0.1667, 0.1773], ["Ga", 0.0, 0.5, 0.2184], ["Ga", 0.1667, 0.8333, 0.2184], ["Ga", 0.0, 0.0, 0.2184], ["Ga", 0.1667, 0.3333, 0.2184], ["Ga", 0.3333, 0.6667, 0.2184], ["Ga", 0.3333, 0.1667, 0.2184], ["Ga", 0.5, 0.5, 0.2184], ["Ga", 0.6667, 0.8333, 0.2184], ["Ga", 0.5, 0.0, 0.2184], ["Ga", 0.6667, 0.3333, 0.2184], ["Ga", 0.8333, 0.6667, 0.2184], ["Ga", 0.8333, 0.1667, 0.2184], ["N", 0.1667, 0.6667, 0.2319], ["N", 0.3333, 1.0, 0.2319], ["N", 0.1667, 0.1667, 0.2319], ["N", 0.3333, 0.5, 0.2319], ["N", 0.5, 0.8333, 0.2319], ["N", 0.5, 0.3333, 0.2319], ["N", 0.6667, 0.6667, 0.2319], ["N", 0.8333, 1.0, 0.2319], ["N", 0.6667, 0.1667, 0.2319], ["N", 0.8333, 0.5, 0.2319], ["N", 0.0, 0.8333, 0.2319], ["N", 1.0, 0.3333, 0.2319], ["H", 0.3333, 1.0, 0.2533], ["H", 0.1667, 0.1667, 0.2533], ["H", 0.3333, 0.5, 0.2533], ["H", 0.5, 0.8333, 0.2533], ["H", 0.6667, 0.6667, 0.2533], ["H", 0.6667, 0.1667, 0.2533], ["H", 0.8333, 0.5, 0.2533], ["H", 0.0, 0.8333, 0.2533], ["H", 1.0, 0.3333, 0.2533], ["Ba", 0.5306, 0.7029, 0.9271], ["O", 0.6434, 0.82, 0.6294], ["O", 0.6082, 0.1783, 0.7609], ["O", 0.1751, 0.86, 0.63], ["O", 0.411, 0.4493, 0.8607], ["Ba", 0.1128, 0.1413, 0.724], ["Ti", 0.4925, 0.355, 0.8849], ["O", 0.1002, 0.2445, 0.8559], ["O", 0.9315, 0.6001, 0.8376], ["O", 0.4023, 0.7996, 0.7729], ["O", 0.0279, 0.1281, 0.9125], ["O", 0.9703, 0.1364, 0.6814], ["Ti", 0.3076, 0.6892, 0.8003], ["O", 0.8769, 0.3032, 0.7904], ["O", 0.9981, 0.8719, 0.8254], ["Ti", 0.9524, 0.7848, 0.9431], ["Ti", 0.0099, 0.7335, 0.8096], ["O", 0.7468, 0.9961, 0.7805], ["O", 0.3206, 0.8424, 0.9123], ["O", 0.2359, 0.2317, 0.671], ["O", 0.1444, 0.8231, 0.9601], ["O", 0.8445, 0.5424, 0.677], ["Ti", 0.4856, 0.3376, 0.9456], ["Ti", 0.5134, 0.9651, 0.6881], ["O", 0.847, 0.8329, 0.9202], ["Ti", 0.521, 0.1964, 0.655], ["O", 0.4466, 0.4308, 0.9148], ["O", 0.2863, 0.5034, 0.8206], ["O", 0.3141, 0.6722, 0.959], ["O", 0.8284, 0.1345, 0.6273], ["O", 0.5191, 0.3252, 0.6768], ["Ba", 0.8305, 0.4157, 0.9207], ["Ti", 0.2673, 0.4129, 0.7856], ["Ti", 0.1173, 0.3022, 0.6609], ["O", 0.8605, 0.6249, 0.7836], ["Ba", 0.2399, 0.0272, 0.9132], ["O", 0.017, 0.4949, 0.9599], ["Ti", 0.259, 0.9379, 0.7098], ["O", 0.9067, 0.1676, 0.9618], ["O", 0.5389, 0.6024, 0.6818], ["Ba", 0.3419, 0.6465, 0.7278], ["O", 0.5383, 0.0218, 0.6299], ["Ba", 0.3524, 0.0134, 0.7839], ["O", 0.0166, 0.7133, 0.9153], ["O", 0.4393, 0.7894, 0.675], ["Ba", 0.1428, 0.65, 0.665], ["O", 0.9865, 0.3651, 0.6743], ["O", 0.2813, 0.0598, 0.7347], ["Ba", 0.0906, 0.5096, 0.857], ["Ba", 0.6863, 0.7361, 0.7737], ["Ba", 0.58, 0.9724, 0.8639], ["O", 0.9691, 0.5103, 0.6263], ["Ba", 0.7028, 0.4157, 0.8191], ["O", 0.7029, 0.9883, 0.6811], ["Ti", 0.9906, 0.3766, 0.7604], ["O", 0.3595, 0.1524, 0.6295], ["O", 0.2781, 0.4843, 0.6712], ["O", 0.45, 0.7638, 0.828], ["O", 0.3283, 0.6649, 0.6271], ["O", 0.3294, 0.19, 0.9609], ["Ba", 0.9715, 0.0779, 0.8095], ["O", 0.9999, 0.9667, 0.9614], ["Ti", 0.449, 0.6375, 0.6499], ["Ti", 0.8563, 0.2057, 0.6906], ["Ti", 0.6804, 0.9933, 0.6424], ["O", 0.102, 0.2821, 0.7656], ["Ti", 0.1906, 0.7017, 0.9317], ["O", 0.7624, 0.0287, 0.9092], ["Ti", 0.3997, 0.4046, 0.6845], ["O", 0.6677, 0.4502, 0.874], ["O", 0.1196, 0.9387, 0.684], ["O", 0.2738, 0.2604, 0.8061], ["Ti", 0.6997, 0.1307, 0.7856], ["O", 0.0901, 0.8369, 0.772], ["O", 0.639, 0.3399, 0.962], ["O", 0.5715, 0.7276, 0.8733], ["O", 0.1279, 0.3161, 0.6247], ["O", 0.1933, 0.7477, 0.8142], ["O", 0.6328, 0.6335, 0.8233], ["O", 0.6053, 0.1168, 0.8174], ["O", 0.1437, 0.7556, 0.7202], ["Ti", 0.272, 0.2907, 0.8443], ["O", 0.04, 0.006, 0.63], ["Ti", 0.1851, 0.0125, 0.6484], ["O", 0.8338, 0.0123, 0.8553], ["Ba", 0.8273, 0.7482, 0.8679], ["O", 0.36, 0.3822, 0.7194], ["O", 0.4819, 0.4882, 0.9642], ["Ti", 0.8603, 0.0071, 0.9376], ["O", 0.1534, 0.5539, 0.9088], ["O", 0.8247, 0.643, 0.9631], ["O", 0.4777, 0.5218, 0.6277], ["O", 0.855, 0.7246, 0.7305], ["O", 0.4318, 0.9283, 0.7208], ["Ba", 0.1558, 0.3709, 0.9392], ["Ti", 0.8119, 0.4972, 0.6419], ["O", 0.7015, 0.8848, 0.9621], ["Ti", 0.9805, 0.6959, 0.7481], ["O", 0.8922, 0.2859, 0.8812], ["Ba", 0.6847, 0.3706, 0.7228], ["O", 0.9505, 0.5057, 0.7449], ["O", 0.8905, 0.2489, 0.7278], ["O", 0.3424, 0.1954, 0.8639], ["O", 0.6572, 0.3252, 0.628], ["O", 0.5005, 0.2386, 0.9131], ["O", 0.3828, 0.0219, 0.6751], ["Ba", 0.8218, 0.7818, 0.677], ["O", 0.6589, 0.1838, 0.6799], ["Ti", 0.4931, 0.6309, 0.8423], ["Ti", 0.9225, 0.1414, 0.8823], ["O", 0.8088, 0.6484, 0.6277], ["O", 0.1736, 0.5276, 0.7748], ["O", 0.4232, 0.5292, 0.769]]}, "structure_after_r2scan": {"lattice_angstrom": [[9.567, 5.524, 0.0], [-9.567, 5.524, 0.0], [0.0, 0.0, 47.566]], "sites_fractional": [["Ga", 0.9977, 0.501, 0.5888], ["Ga", 0.1676, 0.8349, 0.5911], ["Ga", 0.0053, 0.0017, 0.5915], ["Ga", 0.1661, 0.3341, 0.588], ["Ga", 0.3315, 0.6656, 0.5892], ["Ga", 0.3376, 0.168, 0.5904], ["Ga", 0.4966, 0.5019, 0.5903], ["Ga", 0.665, 0.8294, 0.5892], ["Ga", 0.5017, 0.0008, 0.5906], ["Ga", 0.665, 0.3312, 0.588], ["Ga", 0.8314, 0.6678, 0.589], ["Ga", 0.8367, 0.1673, 0.5889], ["N", 0.1655, 0.6686, 0.5766], ["N", 0.3361, 0.0004, 0.5768], ["N", 0.1703, 0.167, 0.5767], ["N", 0.3315, 0.5, 0.5753], ["N", 0.5006, 0.8347, 0.5764], ["N", 0.4995, 0.3358, 0.5768], ["N", 0.6644, 0.6656, 0.5759], ["N", 0.8363, 0.9973, 0.577], ["N", 0.6681, 0.1661, 0.576], ["N", 0.8298, 0.4998, 0.5754], ["N", 0.0008, 0.8337, 0.5769], ["N", 0.9983, 0.3347, 0.5756], ["Ga", 0.1667, 0.6675, 0.5356], ["Ga", 0.3339, 0.9998, 0.5358], ["Ga", 0.1672, 0.1662, 0.5356], ["Ga", 0.3333, 0.5003, 0.535], ["Ga", 0.5001, 0.8339, 0.5355], ["Ga", 0.4994, 0.3339, 0.5355], ["Ga", 0.6662, 0.6664, 0.5352], ["Ga", 0.8342, 0.9992, 0.5357], ["Ga", 0.6667, 0.1661, 0.5352], ["Ga", 0.8329, 0.5002, 0.5349], ["Ga", 0.0005, 0.8337, 0.5358], ["Ga", 0.9996, 0.3337, 0.5349], ["N", 0.0, 0.5, 0.5218], ["N", 0.1667, 0.8333, 0.5218], ["N", 0.0, 0.0, 0.5218], ["N", 0.1667, 0.3333, 0.5218], ["N", 0.3333, 0.6667, 0.5218], ["N", 0.3333, 0.1667, 0.5218], ["N", 0.5, 0.5, 0.5218], ["N", 0.6667, 0.8333, 0.5218], ["N", 0.5, 0.0, 0.5218], ["N", 0.6667, 0.3333, 0.5218], ["N", 0.8333, 0.6667, 0.5218], ["N", 0.8333, 0.1667, 0.5218], ["Ga", 0.0, 0.5, 0.4807], ["Ga", 0.1667, 0.8333, 0.4807], ["Ga", 0.0, 0.0, 0.4807], ["Ga", 0.1667, 0.3333, 0.4807], ["Ga", 0.3333, 0.6667, 0.4807], ["Ga", 0.3333, 0.1667, 0.4807], ["Ga", 0.5, 0.5, 0.4807], ["Ga", 0.6667, 0.8333, 0.4807], ["Ga", 0.5, 0.0, 0.4807], ["Ga", 0.6667, 0.3333, 0.4807], ["Ga", 0.8333, 0.6667, 0.4807], ["Ga", 0.8333, 0.1667, 0.4807], ["N", 0.1667, 0.6667, 0.4672], ["N", 0.3333, 1.0, 0.4672], ["N", 0.1667, 0.1667, 0.4672], ["N", 0.3333, 0.5, 0.4672], ["N", 0.5, 0.8333, 0.4672], ["N", 0.5, 0.3333, 0.4672], ["N", 0.6667, 0.6667, 0.4672], ["N", 0.8333, 1.0, 0.4672], ["N", 0.6667, 0.1667, 0.4672], ["N", 0.8333, 0.5, 0.4672], ["N", 0.0, 0.8333, 0.4672], ["N", 1.0, 0.3333, 0.4672], ["Ga", 0.1667, 0.6667, 0.4261], ["Ga", 0.3333, 1.0, 0.4261], ["Ga", 0.1667, 0.1667, 0.4261], ["Ga", 0.3333, 0.5, 0.4261], ["Ga", 0.5, 0.8333, 0.4261], ["Ga", 0.5, 0.3333, 0.4261], ["Ga", 0.6667, 0.6667, 0.4261], ["Ga", 0.8333, 1.0, 0.4261], ["Ga", 0.6667, 0.1667, 0.4261], ["Ga", 0.8333, 0.5, 0.4261], ["Ga", 0.0, 0.8333, 0.4261], ["Ga", 1.0, 0.3333, 0.4261], ["N", 0.0, 0.5, 0.4126], ["N", 0.1667, 0.8333, 0.4126], ["N", 0.0, 0.0, 0.4126], ["N", 0.1667, 0.3333, 0.4126], ["N", 0.3333, 0.6667, 0.4126], ["N", 0.3333, 0.1667, 0.4126], ["N", 0.5, 0.5, 0.4126], ["N", 0.6667, 0.8333, 0.4126], ["N", 0.5, 0.0, 0.4126], ["N", 0.6667, 0.3333, 0.4126], ["N", 0.8333, 0.6667, 0.4126], ["N", 0.8333, 0.1667, 0.4126], ["Ga", 0.0, 0.5, 0.3715], ["Ga", 0.1667, 0.8333, 0.3715], ["Ga", 0.0, 0.0, 0.3715], ["Ga", 0.1667, 0.3333, 0.3715], ["Ga", 0.3333, 0.6667, 0.3715], ["Ga", 0.3333, 0.1667, 0.3715], ["Ga", 0.5, 0.5, 0.3715], ["Ga", 0.6667, 0.8333, 0.3715], ["Ga", 0.5, 0.0, 0.3715], ["Ga", 0.6667, 0.3333, 0.3715], ["Ga", 0.8333, 0.6667, 0.3715], ["Ga", 0.8333, 0.1667, 0.3715], ["N", 0.1667, 0.6667, 0.358], ["N", 0.3333, 1.0, 0.358], ["N", 0.1667, 0.1667, 0.358], ["N", 0.3333, 0.5, 0.358], ["N", 0.5, 0.8333, 0.358], ["N", 0.5, 0.3333, 0.358], ["N", 0.6667, 0.6667, 0.358], ["N", 0.8333, 1.0, 0.358], ["N", 0.6667, 0.1667, 0.358], ["N", 0.8333, 0.5, 0.358], ["N", 0.0, 0.8333, 0.358], ["N", 1.0, 0.3333, 0.358], ["H", 0.3333, 1.0, 0.3366], ["H", 0.1667, 0.1667, 0.3366], ["H", 0.3333, 0.5, 0.3366], ["H", 0.5, 0.8333, 0.3366], ["H", 0.6667, 0.6667, 0.3366], ["H", 0.6667, 0.1667, 0.3366], ["H", 0.8333, 0.5, 0.3366], ["H", 0.0, 0.8333, 0.3366], ["H", 1.0, 0.3333, 0.3366], ["Ga", 0.0014, 0.503, 0.9971], ["Ga", 0.1619, 0.8299, 0.9985], ["Ga", 0.998, 0.9942, 0.9992], ["Ga", 0.1652, 0.3326, 0.0094], ["Ga", 0.3269, 0.6678, 0.9972], ["Ga", 0.3337, 0.17, 0.9997], ["Ga", 0.501, 0.5018, 0.0017], ["Ga", 0.674, 0.8396, 0.9986], ["Ga", 0.5021, 0.9999, 0.0055], ["Ga", 0.6666, 0.3365, 0.9996], ["Ga", 0.8306, 0.6622, 0.0011], ["Ga", 0.8442, 0.1647, 0.9973], ["N", 0.1659, 0.6682, 0.0134], ["N", 0.3333, 0.001, 0.0122], ["N", 0.1652, 0.1635, 0.0137], ["N", 0.3321, 0.5039, 0.0138], ["N", 0.4997, 0.831, 0.0125], ["N", 0.4989, 0.3323, 0.0147], ["N", 0.6669, 0.6701, 0.0137], ["N", 0.8378, 0.0013, 0.0144], ["N", 0.673, 0.1677, 0.0113], ["N", 0.834, 0.4969, 0.0137], ["N", 0.9991, 0.8306, 0.0142], ["N", 0.9988, 0.3352, 0.014], ["Ga", 0.166, 0.6665, 0.0537], ["Ga", 0.3314, 0.9993, 0.0544], ["Ga", 0.1658, 0.1634, 0.0553], ["Ga", 0.3354, 0.5033, 0.0552], ["Ga", 0.5001, 0.831, 0.0543], ["Ga", 0.5003, 0.3332, 0.0548], ["Ga", 0.6678, 0.6682, 0.0544], ["Ga", 0.8341, 0.0002, 0.0543], ["Ga", 0.6696, 0.1687, 0.0541], ["Ga", 0.8342, 0.5001, 0.0542], ["Ga", 0.9997, 0.8326, 0.0544], ["Ga", 0.9969, 0.3341, 0.055], ["N", 0.0, 0.5, 0.0681], ["N", 0.1667, 0.8333, 0.0681], ["N", 0.0, 0.0, 0.0681], ["N", 0.1667, 0.3333, 0.0681], ["N", 0.3333, 0.6667, 0.0681], ["N", 0.3333, 0.1667, 0.0681], ["N", 0.5, 0.5, 0.0681], ["N", 0.6667, 0.8333, 0.0681], ["N", 0.5, 0.0, 0.0681], ["N", 0.6667, 0.3333, 0.0681], ["N", 0.8333, 0.6667, 0.0681], ["N", 0.8333, 0.1667, 0.0681], ["Ga", 0.0, 0.5, 0.1092], ["Ga", 0.1667, 0.8333, 0.1092], ["Ga", 0.0, 0.0, 0.1092], ["Ga", 0.1667, 0.3333, 0.1092], ["Ga", 0.3333, 0.6667, 0.1092], ["Ga", 0.3333, 0.1667, 0.1092], ["Ga", 0.5, 0.5, 0.1092], ["Ga", 0.6667, 0.8333, 0.1092], ["Ga", 0.5, 0.0, 0.1092], ["Ga", 0.6667, 0.3333, 0.1092], ["Ga", 0.8333, 0.6667, 0.1092], ["Ga", 0.8333, 0.1667, 0.1092], ["N", 0.1667, 0.6667, 0.1227], ["N", 0.3333, 1.0, 0.1227], ["N", 0.1667, 0.1667, 0.1227], ["N", 0.3333, 0.5, 0.1227], ["N", 0.5, 0.8333, 0.1227], ["N", 0.5, 0.3333, 0.1227], ["N", 0.6667, 0.6667, 0.1227], ["N", 0.8333, 1.0, 0.1227], ["N", 0.6667, 0.1667, 0.1227], ["N", 0.8333, 0.5, 0.1227], ["N", 0.0, 0.8333, 0.1227], ["N", 1.0, 0.3333, 0.1227], ["Ga", 0.1667, 0.6667, 0.1638], ["Ga", 0.3333, 1.0, 0.1638], ["Ga", 0.1667, 0.1667, 0.1638], ["Ga", 0.3333, 0.5, 0.1638], ["Ga", 0.5, 0.8333, 0.1638], ["Ga", 0.5, 0.3333, 0.1638], ["Ga", 0.6667, 0.6667, 0.1638], ["Ga", 0.8333, 1.0, 0.1638], ["Ga", 0.6667, 0.1667, 0.1638], ["Ga", 0.8333, 0.5, 0.1638], ["Ga", 0.0, 0.8333, 0.1638], ["Ga", 1.0, 0.3333, 0.1638], ["N", 0.0, 0.5, 0.1773], ["N", 0.1667, 0.8333, 0.1773], ["N", 0.0, 0.0, 0.1773], ["N", 0.1667, 0.3333, 0.1773], ["N", 0.3333, 0.6667, 0.1773], ["N", 0.3333, 0.1667, 0.1773], ["N", 0.5, 0.5, 0.1773], ["N", 0.6667, 0.8333, 0.1773], ["N", 0.5, 0.0, 0.1773], ["N", 0.6667, 0.3333, 0.1773], ["N", 0.8333, 0.6667, 0.1773], ["N", 0.8333, 0.1667, 0.1773], ["Ga", 0.0, 0.5, 0.2184], ["Ga", 0.1667, 0.8333, 0.2184], ["Ga", 0.0, 0.0, 0.2184], ["Ga", 0.1667, 0.3333, 0.2184], ["Ga", 0.3333, 0.6667, 0.2184], ["Ga", 0.3333, 0.1667, 0.2184], ["Ga", 0.5, 0.5, 0.2184], ["Ga", 0.6667, 0.8333, 0.2184], ["Ga", 0.5, 0.0, 0.2184], ["Ga", 0.6667, 0.3333, 0.2184], ["Ga", 0.8333, 0.6667, 0.2184], ["Ga", 0.8333, 0.1667, 0.2184], ["N", 0.1667, 0.6667, 0.2319], ["N", 0.3333, 1.0, 0.2319], ["N", 0.1667, 0.1667, 0.2319], ["N", 0.3333, 0.5, 0.2319], ["N", 0.5, 0.8333, 0.2319], ["N", 0.5, 0.3333, 0.2319], ["N", 0.6667, 0.6667, 0.2319], ["N", 0.8333, 1.0, 0.2319], ["N", 0.6667, 0.1667, 0.2319], ["N", 0.8333, 0.5, 0.2319], ["N", 0.0, 0.8333, 0.2319], ["N", 1.0, 0.3333, 0.2319], ["H", 0.3333, 1.0, 0.2533], ["H", 0.1667, 0.1667, 0.2533], ["H", 0.3333, 0.5, 0.2533], ["H", 0.5, 0.8333, 0.2533], ["H", 0.6667, 0.6667, 0.2533], ["H", 0.6667, 0.1667, 0.2533], ["H", 0.8333, 0.5, 0.2533], ["H", 0.0, 0.8333, 0.2533], ["H", 1.0, 0.3333, 0.2533], ["Ba", 0.529, 0.7026, 0.9264], ["O", 0.6465, 0.8231, 0.6292], ["O", 0.6094, 0.1866, 0.7609], ["O", 0.1792, 0.8601, 0.6298], ["O", 0.4127, 0.4534, 0.8621], ["Ba", 0.1277, 0.1557, 0.7237], ["Ti", 0.4908, 0.3545, 0.8851], ["O", 0.1008, 0.2457, 0.857], ["O", 0.9318, 0.6032, 0.8378], ["O", 0.3886, 0.8124, 0.7734], ["O", 0.0267, 0.1274, 0.9129], ["O", 0.9797, 0.142, 0.6812], ["Ti", 0.3074, 0.6988, 0.801], ["O", 0.8786, 0.3024, 0.7901], ["O", 0.9781, 0.8659, 0.8212], ["Ti", 0.9527, 0.7858, 0.9429], ["Ti", 0.01, 0.7329, 0.809], ["O", 0.7465, 0.9985, 0.7795], ["O", 0.3205, 0.8441, 0.9134], ["O", 0.2474, 0.2456, 0.6724], ["O", 0.1438, 0.823, 0.9604], ["O", 0.8509, 0.5495, 0.6771], ["Ti", 0.4846, 0.3375, 0.9456], ["Ti", 0.5189, 0.9748, 0.6879], ["O", 0.8478, 0.8332, 0.92], ["Ti", 0.5262, 0.2032, 0.6547], ["O", 0.4407, 0.4266, 0.9153], ["O", 0.2854, 0.5033, 0.823], ["O", 0.3143, 0.6702, 0.9592], ["O", 0.8315, 0.1357, 0.6272], ["O", 0.53, 0.337, 0.6757], ["Ba", 0.8279, 0.4172, 0.9205], ["Ti", 0.2702, 0.4245, 0.7869], ["Ti", 0.1276, 0.3121, 0.6615], ["O", 0.8647, 0.6186, 0.7829], ["Ba", 0.24, 0.0276, 0.9135], ["O", 0.0168, 0.497, 0.9598], ["Ti", 0.2622, 0.9403, 0.7099], ["O", 0.9058, 0.1678, 0.9616], ["O", 0.5497, 0.6145, 0.6812], ["Ba", 0.3479, 0.6622, 0.7289], ["O", 0.5419, 0.0251, 0.6297], ["Ba", 0.3543, 0.0277, 0.7854], ["O", 0.0182, 0.7139, 0.9153], ["O", 0.4492, 0.8007, 0.6744], ["Ba", 0.1477, 0.6527, 0.6651], ["O", 0.9945, 0.3708, 0.6748], ["O", 0.2762, 0.0552, 0.7358], ["Ba", 0.0915, 0.5147, 0.8575], ["Ba", 0.6981, 0.7408, 0.7752], ["Ba", 0.5821, 0.9717, 0.8623], ["O", 0.971, 0.5133, 0.6265], ["Ba", 0.7046, 0.4149, 0.8193], ["O", 0.7108, 0.9965, 0.6811], ["Ti", 0.9949, 0.38, 0.7605], ["O", 0.3624, 0.1559, 0.6294], ["O", 0.2866, 0.4946, 0.6725], ["O", 0.4635, 0.7667, 0.8254], ["O", 0.3318, 0.6681, 0.6272], ["O", 0.3286, 0.1902, 0.9612], ["Ba", 0.9726, 0.0895, 0.8091], ["O", 0.9997, 0.9666, 0.9614], ["Ti", 0.4569, 0.6454, 0.6499], ["Ti", 0.8645, 0.2086, 0.6906], ["Ti", 0.683, 0.9956, 0.6425], ["O", 0.1128, 0.2959, 0.7645], ["Ti", 0.1894, 0.7011, 0.9321], ["O", 0.7618, 0.0277, 0.9089], ["Ti", 0.4127, 0.4169, 0.685], ["O", 0.6677, 0.4503, 0.875], ["O", 0.1252, 0.9434, 0.6838], ["O", 0.2735, 0.2665, 0.8063], ["Ti", 0.6999, 0.1334, 0.7847], ["O", 0.102, 0.8255, 0.7727], ["O", 0.6389, 0.339, 0.9619], ["O", 0.5733, 0.7309, 0.8726], ["O", 0.1375, 0.325, 0.6254], ["O", 0.1987, 0.756, 0.8185], ["O", 0.6339, 0.6256, 0.824], ["O", 0.6083, 0.1209, 0.8169], ["O", 0.1503, 0.7573, 0.7193], ["Ti", 0.2735, 0.299, 0.8445], ["O", 0.0461, 0.0085, 0.6298], ["Ti", 0.1908, 0.0124, 0.6481], ["O", 0.8359, 0.0172, 0.8547], ["Ba", 0.8278, 0.7492, 0.867], ["O", 0.3874, 0.3934, 0.7203], ["O", 0.4834, 0.4898, 0.9642], ["Ti", 0.8599, 0.0077, 0.9371], ["O", 0.1567, 0.5554, 0.909], ["O", 0.8243, 0.6437, 0.9629], ["O", 0.482, 0.5264, 0.6278], ["O", 0.8649, 0.7321, 0.731], ["O", 0.4378, 0.9352, 0.7207], ["Ba", 0.1576, 0.3719, 0.9388], ["Ti", 0.815, 0.5022, 0.6422], ["O", 0.6992, 0.8827, 0.9617], ["Ti", 0.9863, 0.6938, 0.748], ["O", 0.8943, 0.2885, 0.8818], ["Ba", 0.6897, 0.375, 0.722], ["O", 0.9568, 0.5066, 0.7432], ["O", 0.8961, 0.249, 0.7279], ["O", 0.3435, 0.1995, 0.8633], ["O", 0.6619, 0.3288, 0.6276], ["O", 0.4992, 0.2376, 0.9133], ["O", 0.3873, 0.0302, 0.6751], ["Ba", 0.8317, 0.7911, 0.6771], ["O", 0.6617, 0.1881, 0.6794], ["Ti", 0.4948, 0.6305, 0.8418], ["Ti", 0.9238, 0.1437, 0.8822], ["O", 0.8126, 0.6529, 0.6276], ["O", 0.1707, 0.5334, 0.7777], ["O", 0.4253, 0.5489, 0.771]]}, "definitions": "The barrier for holes is the channel's valence edge less the insulator's, and that for electrons is the insulator's conduction edge less the channel's. By our own rule, the glass's valence edge passes over one filled level for every 20 anions, which in oxides usually puts it 0.2 to 0.7 eV under the highest, and with nitrogen can put it further. Its conduction edge passes over up to as many empty levels that are spread over fewer than ten atoms.", "run_times": ["r²SCAN and HSE06 on the channel's crystal (4 atoms): 11 s on 16 vCPUs (Intel Xeon).", "melt, quench and vibrations of the glass with PET-MAD, 6 runs (99 atoms): 2,505 to 2,643 s each on 4 vCPUs (AMD EPYC).", "r²SCAN relaxation of the glass in the DFT code, 6 runs (99 atoms): 275 to 1,051 s each on 16 vCPUs (Intel Xeon).", "levels of the glass in the DFT code, once with HSE06 and twice with dielectric-dependent PBE0, 6 runs (99 atoms): 404 to 877 s each on 16 vCPUs (Intel Xeon).", "melt and quench of the insulator on the channel with PET-MAD, 10 runs (281 atoms): 1,150 to 4,694 s each on 16 vCPUs (AMD EPYC).", "r²SCAN relaxation of the stack in the DFT code, 10 runs (371 atoms): 563 to 2,045 s each on 16 vCPUs (Intel Xeon)."]}